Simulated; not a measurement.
{"formula": "KTl2SbCl6", "space_group": "R3", "property": "spin–orbit splittings at the band edges", "method": {"name": "r²SCAN with spin–orbit coupling", "program": "dft", "known_error": "In our tests on 11 semiconductors with no atom heavier than tellurium, r²SCAN's split-off energies were typically 5% under the measured ones (in Carrier and Wei, arXiv:cond-mat/0403409), while its gaps are usually too narrow, and its spin splittings have had only one test against measurement (Sakano et al., arXiv:1205.3005)."}, "notes": ["The bands, and so the gap, were made self-consistent with spin–orbit coupling, with no atom moved.", "Coordinates of k are in the reciprocal axes of the conventional cell.", "The remaining notes are on the crystal's structure and ground state.", "Without spin–orbit coupling, the gap in r²SCAN+rVV10 of a halide of Tl or Pb is typically about 10% too narrow.", "With spin–orbit coupling a gap in r²SCAN+rVV10 is usually too narrow, so it needn't be nearer the real one than the gap without."], "caution": "The crystal's structure or ground state is in some doubt; see the notes after the results.", "structure": {"cell": {"a": 7.883, "c": 17.391}, "sites": [["K", "3a", 0, 0, 0], ["Tl", "3a", 0, 0, 0.2358], ["Tl", "3a", 0, 0, 0.7524], ["Sb", "3a", 0, 0, 0.5142], ["Cl", "9b", 0.033, 0.761, 0.6066], ["Cl", "9b", 0.0643, 0.3308, 0.1079]], "relaxed_in": "r²SCAN+rVV10", "starting_structure": "a calculated one from the Alexandria database"}, "values": {"r²SCAN_gap_without_the_coupling_eV": 3.38, "r²SCAN_gap_with_the_coupling_eV": 3.21, "valence_top_at": "zone-boundary point k = (0, 0, 1.5)", "conduction_bottom_at": "zone-boundary point k = (0, 0, 1.5)", "valence_spin_splitting_meV": 0, "valence_spin_splitting_coefficient_α_eV_Å": "under 0.05", "conduction_spin_splitting_meV": 5, "conduction_spin_splitting_coefficient_α_eV_Å": 0.11}, "ground_state": {"method": "r²SCAN+rVV10", "program": "dft", "energy_above_hull_meV_per_atom": 47, "magnetic_order": "none"}, "notes_on_the_results": {"notes": ["Without the coupling, neither edge is a threefold level that lies clear of the other bands, so no split-off energy is given.", "Spins at the valence edge: the band's two branches lie within 1 meV of each other. Near the zone-boundary point k = (0, 0, 1.5) they have no splitting that is linear in k, or one with a coefficient under 0.05 eV Å. The fit gives about 0.016, which is too small to be resolved here.", "Spins at the conduction edge: the band's two branches lie 5.1 meV apart. The edge lies 0.023 Å⁻¹ from the zone-boundary point k = (0, 0, 1.5), where time reversal makes them meet, and under 1 meV lower than the band there. Near that point they part by 2αk, with a linear coefficient α of 0.11 eV Å along [0 0 1] and 0.07 across it. The spins mix Rashba's pattern with a radial one. Their component along any one axis makes up at most 50% of their squared length, with each direction of k weighted by its splitting squared. Rashba's pattern makes up 37% of the spins' squared length, with the same weights.", "The remaining notes are on the crystal's structure and ground state.", "The crystal's relaxation moved far from the starting structure."]}, "run_times": {"this_property": ["r²SCAN single point, 2 runs (10 atoms): 7 s (3×3×3 k-mesh) and 19 s (5×5×5 k-mesh) on 4 vCPUs (Intel Xeon).", "r²SCAN single point with band energies, 2 runs (10 atoms, 3×3×3 k-mesh): 10 s (bands at 3 k-points) and 19 s (bands at 47 k-points) on 4 vCPUs (Intel Xeon).", "r²SCAN+SOC single point with band energies (10 atoms, 3×3×3 k-mesh, with a search for the band edges over many further k-points): 59 s on 16 vCPUs (Intel Xeon).", "Together these used 19 vCPU-minutes."]}}